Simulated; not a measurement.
{"formula": "Hg2C2S3I4", "space_group": "P2_1/c", "property": "effective masses", "method": {"name": "r²SCAN+rVV10 without spin–orbit coupling or phonons, as the bare bands' conductivity masses, averaged over each edge's carriers at 300 K", "program": "The DFT code and BoltzTraP2 26.3.1", "known_error": "We have no test on bands as narrow as its holes', whose masses depend strongly on the functional, and whose real carriers often hop as small polarons, while in our tests the electrons' masses of 12 semiconductors were 8% off HSE06's."}, "notes": ["A carrier's mass is the harmonic mean over directions.", "The distance to the next band is the least at one k-point, among the states within 0.1 eV of the edge.", "A density-of-states mass gives the effective density of states at 300 K, and can lie under the conductivity mass where a band isn't parabolic.", "Spin–orbit coupling on its heavy atoms can change the masses markedly.", "The remaining notes are on the crystal's structure and ground state.", "The gap in r²SCAN+rVV10 is typically 20 to 30% too narrow, by our tests.", "With spin–orbit coupling a gap in r²SCAN+rVV10 is usually too narrow, so it needn't be nearer the real one than the gap without."], "caution": "The crystal's structure or ground state is in some doubt; see the notes after the results.", "values": {"electron_mass_mₑ": 2.2, "electron_masses_by_direction_mₑ": {"at 20° from the normal to the bc plane": 1.2, "along b": 2.7, "at 20° from c": 6.2}, "electron_density_of_states_mass_mₑ": 2.5, "effective_density_of_conduction_states_at_300_K_per_cm3": 1e+20, "conduction_bottom_at": "Γ", "distance_to_the_next_conduction_band_eV": 0.0, "hole_mass_mₑ": 7.8, "hole_masses_by_direction_mₑ": {"at 5° from a": 5.2, "along b": 6.3, "at 5° from the normal to the ab plane": 29}, "hole_density_of_states_mass_mₑ": 6.6, "effective_density_of_valence_states_at_300_K_per_cm3": 4.3e+20, "valence_top_at": "Γ", "distance_to_the_next_valence_band_eV": 0.0}, "structure": {"cell": {"a": 8.593, "b": 11.234, "c": 13.418, "beta": 91.59}, "sites": [["Hg", "4e", 0.0124, 0.2268, 0.3354], ["Hg", "4e", 0.2687, 0.0308, 0.014], ["C", "4e", 0.2555, 0.5052, 0.0914], ["C", "4e", 0.4752, 0.5472, 0.9717], ["S", "4e", 0.0895, 0.5022, 0.1533], ["S", "4e", 0.2942, 0.6036, 0.9966], ["S", "4e", 0.4012, 0.0965, 0.6182], ["I", "4e", 0.0404, 0.1754, 0.0758], ["I", "4e", 0.2463, 0.6402, 0.701], ["I", "4e", 0.3242, 0.2247, 0.3419], ["I", "4e", 0.4202, 0.6037, 0.3798]], "relaxed_in": "r²SCAN+rVV10", "starting_structure": "a measured one from the Crystallography Open Database"}, "ground_state": {"method": "r²SCAN+rVV10", "program": "dft", "energy_above_hull_meV_per_atom": 137, "magnetic_order": "none"}, "notes_on_the_results": {"notes": ["The remaining notes are on the crystal's structure and ground state.", "The ground state's band edges weren't searched for again with spin–orbit coupling, so its gap with that may be too wide."]}, "run_times": {"this_property": ["r²SCAN+rVV10 single point with band energies, 6 runs (44 atoms, 12 k-points): from 28 s (bands at 1 k-point) to 11 min (bands at 320 k-points) on 16 vCPUs (Intel Xeon), summing to 27 min.", "BoltzTraP2, band interpolation and Boltzmann transport (44 atoms, 18 bands, 394 irreducible k-points): 5 s on 4 vCPUs (AMD EPYC).", "Together these used 7.3 vCPU-hours."]}}